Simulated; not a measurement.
{"formula": "Ni3TeO6", "space_group": "R3", "property": "magnetic ordering temperature, exchange couplings and magnons", "method": {"name": "r²SCAN+U (U = 2.4 eV on Ni) fit to collinear orders' energies, with a classical Monte Carlo", "program": "The DFT code and UppASD 6.0.2", "known_error": "On oxides and fluorides with a U it was mostly too low, and came within a quarter of the measured ordering temperature for 7 of 9 in our first test but only 1 of 11 in a second, where it gave 0.1 to 2 times the measured one, and it was far too high for a ferromagnetic iodide."}, "notes": ["The couplings are from the energies of collinear orders, with the relaxed crystal held. 23 runs were made, in cells of up to 20 atoms. The k-meshes have 49 to 98 points.", "The Curie–Weiss temperature is much rougher than an ordering temperature, and can have the wrong sign where couplings compete.", "A coupling's neighbours are the number of such pairs that an atom of its first site has, on average.", "With the same couplings, quantum spins S would have mean-field and Curie–Weiss temperatures (S + 1)/S times as large as these classical ones.", "With a U the couplings and magnons may still be too strong. Classical spins order too low, which can hide that in the temperature.", "An element's sites are numbered as they come in the structure.", "The values leave out spin–orbit coupling.", "The remaining notes are on the crystal's structure and ground state.", "In our tests on oxides of divalent Mn or Ni, the gap in r²SCAN with a U was mostly too narrow, by up to 1.8 eV.", "r²SCAN+U can choose the wrong magnetic order, or give one to a crystal that really has none."], "caution": "Some of these results are doubtful; see the notes after them.", "values": {"neel_temperature_K": 33, "mean_field_temperature_K": 55, "curie_weiss_temperature_K": -31, "model_keeps_the_order": true, "magnon_bandwidth_meV": 20, "fastest_magnon_speed_km_per_s": 3.5, "mean_spins_with_what_they_induce_μB": {"Ni1": 2.0, "Ni2": 2.0, "Ni3": 2.0}, "chief_couplings": [{"pair": "Ni1–Ni2", "distance_Å": 2.8, "neighbours": 1, "spins": "parallel", "J_meV": 2.0}, {"pair": "Ni1–Ni2", "distance_Å": 3.46, "neighbours": 3, "spins": "opposed", "J_meV": -0.19}, {"pair": "Ni1–Ni2", "distance_Å": 5.83, "neighbours": 3, "spins": "parallel", "J_meV": 0.28}, {"pair": "Ni1–Ni2", "distance_Å": 6.18, "neighbours": 3, "spins": "opposed", "J_meV": -0.94}, {"pair": "Ni2–Ni3", "distance_Å": 3.01, "neighbours": 3, "spins": "parallel", "J_meV": 2.07}, {"pair": "Ni2–Ni3", "distance_Å": 5.94, "neighbours": 3, "spins": "parallel", "J_meV": -0.49}, {"pair": "Ni2–Ni3", "distance_Å": 5.97, "neighbours": 3, "spins": "opposed", "J_meV": -0.4}, {"pair": "Ni1–Ni3", "distance_Å": 3.69, "neighbours": 3, "spins": "parallel", "J_meV": -1.01}, {"pair": "Ni1–Ni3", "distance_Å": 3.8, "neighbours": 3, "spins": "opposed", "J_meV": -3.72}, {"pair": "Ni3–Ni3", "distance_Å": 5.47, "neighbours": 6, "spins": "opposed", "J_meV": -0.26}]}, "measured": ["The measured magnetic order is antiferromagnetic, collinear, with k = (0, 0, 3/2), at 1.5 K, by neutron diffraction, on a powder (Lass et al., arXiv:2610.29420, 2026).", "The measured Néel temperature is about 52 K, by magnetometry, on a single crystal (Ghosh et al., Scientific Reports, 2018).", "The measured Weiss temperature is −49 K, from the magnetic susceptibility (Ivanov et al., arXiv:1304.0474, 2013).", "A real order can be non-collinear, or repeat over a longer distance than any of the few arrangements that are calculated.", "A measured Weiss temperature is the intercept of a fit, and depends on the range that is fitted and on the crystal field as well as on the exchange.", "Measured: Curie-Weiss temperature -49 K (from the magnetic susceptibility)."], "structure": {"cell": {"a": 5.117, "c": 13.805}, "sites": [["Ni", "3a", 0, 0, 0], ["Ni", "3a", 0, 0, 0.2025], ["Ni", "3a", 0, 0, 0.4933], ["Te", "3a", 0, 0, 0.694], ["O", "9b", 0.0308, 0.6916, 0.764], ["O", "9b", 0.0405, 0.3706, 0.2694]], "relaxed_in": "r²SCAN+U (U = 2.4 eV on Ni)", "starting_structure": "a measured one from the Crystallography Open Database"}, "ground_state": {"method": "r²SCAN+U", "program": "dft", "energy_above_hull_meV_per_atom": 0, "magnetic_order": "antiferromagnetic"}, "notes_on_the_results": {"notes": ["They are fitted to E = −Σ J e·e over pairs of unit vectors, so a positive J favours parallel spins. There are 16 couplings, out to 6.2 Å, which take in those of longer bonds. Of the couplings, 6 are too small to tell from none, and taken as none. The fit has no separate term for one bond within that reach. The fit misses the energies by 0.21 meV per spin, where those energies span 13 meV per spin. So large a misfit could hide weak couplings that matter, so the results are rough.", "All of one atom's couplings add up to: Ni1 +14.4, Ni2 +12.2, Ni3 +15.6 meV. In such a sum each counts as positive where it favours this order. In the model, parallel spins lie 11 meV per spin above this order, with the structure held.", "This order isn't quite stable in the model, but cooling it in UppASD finds nothing that is lower by a thousandth of its energy.", "Its layers or chains are hardly coupled, or their couplings cancel, and a lone layer or chain of such spins never quite orders. So the Monte Carlo's figure is only an estimate: the temperature at which the order spreads across the finite sample that was simulated, or across one of its layers. Whether and where the real crystal orders would depend on its anisotropy and on quantum fluctuations, which are left out.", "The magnons are from linear spin-wave theory without anisotropy. The long waves' speed in the slowest direction couldn't be settled.", "The remaining notes are on the crystal's structure and ground state.", "Learned potentials relaxed some other structures of this formula and put them higher, and DFT didn't calculate them, so one may still be lower."]}, "run_times": {"this_property": ["r²SCAN+U single point, 12 runs (spin-polarised): from 15 s (10 atoms, 98 k-points) to 82 s (20 atoms, 49 k-points) on 4 vCPUs, summing to 7.5 min.", "r²SCAN+U single point, 11 runs (20 atoms, spin-polarised): from 14 s (54 k-points) to 67 s (60 k-points) on 16 vCPUs, summing to 4.3 min.", "UppASD, classical Heisenberg Monte Carlo temperature scan with the model's ground state and spin waves (6 spins and 56 couplings per cell, supercells of some thousands of spins): 29 s on 16 vCPUs (AMD EPYC).", "Together these used 1.8 vCPU-hours."]}}